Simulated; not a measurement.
{"formula": "Zr2CSb", "space_group": "P6_3/mmc", "property": "orbital make-up of the electronic states", "method": {"name": "r²SCAN, with Löwdin's projections of the states", "program": "our DFT code", "known_error": "In our tests on 61 crystals, our DFT code and VASP agreed within 0.05 eV on a centre and 1 point on a share nine times in ten, but another choice of orbitals often changes a share by 10 to 60% of itself, and typically moves a centre by 0.1 eV, or by 0.3 for an early metal's d and 0.7 for a metal's p."}, "notes": ["Our DFT code projects the states on free atoms' orbitals, made orthogonal by Löwdin's method, and our own script averages over energy, so counts and shares are approximate.", "A shell's centre is the mean energy of the middle 80% of its filled states, over all its element's atoms, and its marks are the means around their 10% and 90% points. Its count includes its share of the bonds, so a formally empty shell has one too.", "Energies are from the Fermi level, and states are counted down to −17 eV. A shell may have gaps between its marks, so its centre is a mean and needn't be a level. Weight in a distant band can pull a mark far out, and the centre too.", "Densities of states are of both spins, and are converged to about 5%, except beside narrow peaks and in dips. Those at the Fermi level are averaged over about 0.1 eV, so beside a steep edge they take in its tail.", "The rest of the states lies in shells that aren't named, such as most elements' outer s, or in no orbital, as between the atoms. Most metals' empty p shells aren't projected on, so their neighbours' counts and shares take in part of that weight.", "These states are calculated without spin–orbit coupling, which would split Sb 5p."], "structure": {"cell": {"a": 3.459, "c": 13.926}, "sites": [["Zr", "4f", "1/3", "2/3", 0.5876], ["C", "2a", 0, 0, 0], ["Sb", "2c", "1/3", "2/3", 0.25]], "relaxed_in": "r²SCAN", "starting_structure": "a calculated one, made by putting other elements into a structure from the Materials Project or the Crystallography Open Database and relaxing it with the learned potential PET-OMat"}, "values": {"filled_shells": {"Zr 4d": {"electrons_per_atom": 3.0, "centre_eV": null, "lower_mark_eV": null, "upper_mark_eV": -0.5}, "C 2p": {"electrons_per_atom": 3.3, "centre_eV": -3.31, "lower_mark_eV": -4.6, "upper_mark_eV": -2.5}, "Sb 5s": {"electrons_per_atom": 1.6, "centre_eV": -9.87, "lower_mark_eV": -11.4, "upper_mark_eV": -6.4}, "Sb 5p": {"electrons_per_atom": 3.5, "centre_eV": -3.31, "lower_mark_eV": -5.8, "upper_mark_eV": -0.8}}, "states_at_the_fermi_level_per_eV_per_atom": 0.5, "mean_states_per_eV_per_atom_in_ranges_from_the_fermi_level": {"−1.5 to 0 eV": 0.37, "−0.3 to 0 eV": 0.55, "0 to 0.3 eV": 0.45, "0 to 1.5 eV": 0.43}, "shares_at_the_fermi_level_percent": {"Zr 4d": 60, "Sb 5p": 30, "C 2p": 5, "Sb 5s": 1, "the rest": 4}, "states_at_the_fermi_level_per_eV_per_atom_of_its_element": {"Zr 4d": 0.6, "C 2p": 0.099, "Sb 5s": 0.024, "Sb 5p": 0.59}}, "ground_state": {"method": "r²SCAN", "program": "our DFT code", "energy_above_hull_meV_per_atom": 13, "magnetic_order": "none"}, "notes_on_the_results": {"notes": ["Part of Zr 4d lies far down, among the s bands, which pull its lower mark down to −7.9 eV, and can pull its centre too, which comes out at −2.84 eV, so neither is given as a value.", "Within 1.5 eV of the Fermi level the density of states, per eV and atom and averaged over about 0.1 eV, is highest (0.56) at −0.15 eV. Within 1.5 eV of the Fermi level it is lowest (0.23) at −1.20 eV."]}, "run_times": {"this_property": ["Our DFT code, r²SCAN single point with density of states (8 atoms, 432 k-points, 2,420-point k-mesh for the density of states): 24 s on 4 vCPUs (AMD EPYC)."]}}